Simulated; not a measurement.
{"material": "amorphous SiO₂/largely crystalline HfO₂ with an oxide layer of 50% Ba and 50% V", "family": "dipole layers between amorphous silica and largely crystalline hafnia", "design": {"dopant": "Ba", "codopant": "V", "share": 50}, "added_cations_1e14_per_cm2": {"Ba": 3.63, "V": 3.63}, "method": "Learned potentials made this structure. NEP89 quenched the two films, and PET-MAD relaxed them, and then, with every mass set to 25 u, melted the middle of the stack at 5000 K, held it at 3200 K for 4.5 ps, cooled it to 1400 K in 9 ps and then to 100 K, and relaxed it. r²SCAN at 500 eV (PAW, Γ point, dipole correction) then relaxed it for up to 12 steps, towards 0.12 eV/Å. Atoms tagged 0 stayed where the potentials put them, and those tagged 2 moved as one body. The undoped stacks' and crystalline oxides' values were calculated beforehand in the DFT code, with the same PAW files. A threshold shift is the vacuum step of a blank, which is the same stack with a layer of HfO₂, less this stack's.", "check_against_measurements": "This method missed its check: for six elements, differences between mean shifts were 0.32 V off, where 0.25 was allowed and predicting no change gives 0.44. That supports a large change's direction, and not its size. The other quantities are unchecked. No measured shift was compared for Ba. No measured shift was compared for V.", "limits": "There is no silicon channel, gate metal or fixed charge, and the layer was put at the interface by hand. The potentials have no explicit long-range electrostatics. PET-MAD's energies favour large dipoles more than r²SCAN's do, so it probably exaggerates differences between layers. The slab's free faces can set its gap. The melt's height is fixed by an assumed volume for each oxide, which the added thickness mostly repeats.", "note": "This is one small glass. Its step scatters from glass to glass by 0.6 to 1.2 V, depending on the layer, so only the mean of many is a prediction. A state's shares are as the DFT code divides it among the atoms, and another division would give other shares.", "zero_of_the_shifts": "The blank only adds HfO₂ to HfO₂, which should shift nothing, yet its vacuum step lies 0.26 ± 0.05 V from that of the stack with no layer, for an unknown cause. So the zero of these shifts is unsure by about that much, and those from the blank were mostly more negative than the measured ones.", "threshold_shift_of_all_cells_V": {"mean": -0.621, "standard_error": 0.083, "cells": 127, "mean_from_the_stack_with_no_layer": -0.362}, "r2SCAN": {"vacuum_step_hafnia_less_silica_eV": -0.667, "slab_gap_eV": 1.932, "highest_filled_state_shares": {"O": 0.96, "Si": 0.0, "Hf": 0.04, "V": 0.0, "Ba": 0.0}, "lowest_empty_state_shares": {"O": 0.27, "Si": 0.0, "Hf": 0.02, "V": 0.7, "Ba": 0.01}, "threshold_shift_V": -1.26, "largest_force_left_eV_per_angstrom": 0.099, "dopants": {"Ba": {"effective_coordination_number": 5.18, "oxygen_bond_angstrom": 2.734, "share_of_its_oxygens_on_Si": 0.33, "share_of_its_oxygens_on_Hf": 0.62}, "V": {"effective_coordination_number": 3.92, "oxygen_bond_angstrom": 1.72, "share_of_its_oxygens_on_Si": 0.25, "share_of_its_oxygens_on_Hf": 0.62}}, "Si_O_Si_bridges": 42, "oxygens_on_one_Si": 12, "O_O_bonds": 0}, "structure_from_the_learned_potentials": {"cell_angstrom": [10.5, 10.5, 30.0], "elements": "O O O O Si O O Si Si Si O O Si O O O O Si Si O O O O O Si Si O Si O O O O O Si Si Si O Si Si Si Si O O O O O O Si O O O O O O O O O O Si Si Si O O Si O O Si O O O Si O O O O O Hf O O Hf O O O O Hf O O O O O O O Hf O Hf O Hf O O Hf O O Hf Hf Hf Hf O Hf Hf O O Hf O O Hf O O O O O O Hf Hf O Hf O O O O O Hf Hf Hf O O Hf O Hf O O Hf O O O O V O V O O V O O O Ba O O V Ba Ba O O Ba O O O", "tags": "1011010000011000100100010110010101111111100011011001010111101110100100012111122221221221111122111222111211122112121221212111211212122222122112221111111111111111111111", "positions_angstrom": [[2.525, 6.576, 10.336], [8.428, 9.501, 7.412], [1.243, 2.556, 9.596], [3.75, 5.392, 14.959], [6.46, 1.243, 5.935], [1.019, 5.617, 13.98], [7.334, 5.438, 5.652], [0.918, 10.482, 6.449], [5.293, 10.36, 8.18], [8.407, 6.592, 6.111], [3.147, 2.494, 6.018], [8.862, 6.259, 13.836], [6.533, 8.188, 11.143], [2.041, 4.934, 5.988], [6.105, 4.55, 7.902], [6.341, 0.931, 7.528], [5.251, 0.09, 9.756], [0.314, 2.493, 8.262], [7.405, 8.448, 8.107], [1.912, 9.912, 9.993], [0.814, 1.424, 7.172], [8.409, 8.034, 5.28], [5.873, 8.886, 7.719], [4.826, 5.21, 10.095], [0.693, 5.272, 6.856], [5.868, 2.262, 13.256], [7.36, 2.772, 13.177], [3.574, 0.929, 6.064], [9.287, 2.164, 8.655], [5.342, 2.721, 9.595], [3.861, 0.274, 7.539], [5.326, 1.562, 11.887], [2.281, 0.068, 5.551], [0.581, 9.369, 9.238], [4.601, 5.001, 13.702], [1.048, 3.997, 13.734], [7.285, 7.113, 12.096], [0.981, 6.423, 9.691], [9.058, 1.222, 9.964], [10.018, 5.549, 14.712], [2.177, 10.204, 11.545], [7.872, 6.982, 7.603], [10.147, 10.115, 5.501], [5.003, 0.852, 5.265], [5.706, 0.989, 14.302], [0.275, 7.906, 9.778], [0.218, 3.897, 7.521], [5.888, 1.431, 10.394], [1.916, 1.283, 11.79], [9.927, 5.966, 6.085], [1.153, 6.205, 8.084], [4.996, 7.646, 10.839], [7.592, 0.254, 5.275], [3.62, 9.827, 12.076], [3.555, 4.084, 8.029], [7.506, 1.291, 10.348], [3.978, 5.738, 12.415], [9.959, 3.875, 14.32], [0.935, 2.386, 11.175], [6.264, 4.364, 6.27], [4.012, 6.352, 10.911], [9.813, 10.32, 9.695], [0.025, 5.373, 10.36], [4.898, 4.13, 8.942], [9.839, 1.918, 11.262], [6.743, 2.852, 5.82], [3.355, 4.049, 6.403], [1.079, 3.65, 12.155], [0.94, 9.397, 7.653], [4.732, 4.597, 5.715], [8.635, 9.6, 5.802], [7.372, 8.4, 9.742], [4.466, 9.632, 22.919], [3.419, 0.746, 16.553], [4.129, 9.722, 18.841], [5.941, 4.669, 20.793], [9.819, 5.021, 19.245], [7.235, 0.886, 24.679], [1.938, 9.63, 22.713], [0.695, 2.632, 24.301], [7.235, 7.888, 24.691], [9.245, 8.994, 16.879], [7.235, 4.381, 24.685], [4.792, 4.386, 24.728], [3.661, 5.792, 16.871], [4.792, 7.88, 24.73], [4.471, 2.634, 22.914], [8.584, 7.773, 21.118], [3.752, 0.93, 21.134], [8.795, 4.734, 20.925], [3.502, 4.177, 21.096], [0.923, 4.183, 19.901], [5.94, 2.633, 24.308], [9.714, 9.632, 22.922], [4.31, 6.066, 20.578], [4.699, 7.668, 17.038], [5.316, 2.648, 20.895], [4.793, 0.885, 24.73], [7.186, 6.141, 22.73], [5.939, 9.632, 24.311], [3.676, 7.946, 21.098], [5.81, 7.079, 19.686], [5.025, 9.796, 13.41], [0.69, 6.133, 24.304], [2.658, 3.633, 19.235], [4.891, 9.928, 20.586], [6.187, 5.431, 13.923], [3.352, 7.882, 23.199], [5.935, 6.133, 24.311], [1.232, 0.499, 14.76], [1.144, 9.388, 12.531], [8.599, 7.884, 23.212], [10.358, 1.673, 16.488], [7.185, 9.634, 22.726], [7.447, 6.24, 20.635], [4.469, 6.134, 22.911], [10.048, 4.386, 24.732], [0.175, 6.822, 18.867], [1.988, 7.886, 24.677], [9.371, 0.389, 18.909], [9.715, 6.136, 22.918], [3.272, 9.207, 17.142], [6.505, 6.926, 17.633], [2.799, 3.722, 17.131], [3.355, 4.384, 23.196], [6.239, 0.913, 20.452], [1.359, 1.952, 18.485], [1.942, 2.635, 22.713], [6.996, 9.013, 18.279], [1.989, 4.379, 24.67], [1.964, 1.988, 16.263], [3.357, 0.883, 23.196], [8.603, 4.385, 23.211], [10.048, 0.884, 24.73], [9.718, 2.636, 22.918], [0.694, 9.63, 24.303], [7.634, 0.701, 16.696], [8.606, 0.884, 23.208], [1.988, 0.88, 24.667], [9.287, 3.196, 18.366], [0.387, 7.666, 17.074], [1.939, 6.139, 22.717], [10.046, 7.881, 24.735], [7.191, 2.638, 22.724], [8.035, 6.03, 18.68], [8.221, 10.008, 17.726], [3.274, 5.593, 18.943], [10.172, 1.785, 18.161], [1.409, 9.314, 17.858], [4.499, 2.703, 19.128], [7.082, 6.884, 14.105], [2.285, 7.243, 16.709], [3.272, 9.211, 14.764], [10.077, 5.917, 16.261], [8.486, 4.838, 11.504], [2.002, 3.058, 14.58], [0.543, 8.421, 15.012], [1.599, 9.438, 14.254], [0.668, 8.836, 20.465], [5.576, 2.429, 16.892], [4.756, 3.385, 13.636], [5.581, 5.206, 17.236], [8.977, 1.148, 14.283], [6.437, 9.558, 12.01], [5.883, 8.124, 14.107], [7.387, 7.024, 15.772]]}, "structure_after_r2SCAN": {"cell_angstrom": [10.5, 10.5, 30.0], "elements": "O O O O Si O O Si Si Si O O Si O O O O Si Si O O O O O Si Si O Si O O O O O Si Si Si O Si Si Si Si O O O O O O Si O O O O O O O O O O Si Si Si O O Si O O Si O O O Si O O O O O Hf O O Hf O O O O Hf O O O O O O O Hf O Hf O Hf O O Hf O O Hf Hf Hf Hf O Hf Hf O O Hf O O Hf O O O O O O Hf Hf O Hf O O O O O Hf Hf Hf O O Hf O Hf O O Hf O O O O V O V O O V O O O Ba O O V Ba Ba O O Ba O O O", "tags": "1011010000011000100100010110010101111111100011011001010111101110100100012111122221221221111122111222111211122112121221212111211212122222122112221111111111111111111111", "positions_angstrom": [[2.544, 6.624, 10.319], [8.428, 9.501, 7.412], [1.226, 2.594, 9.606], [3.75, 5.525, 14.995], [6.46, 1.243, 5.935], [1.022, 5.742, 13.959], [7.334, 5.438, 5.652], [0.918, 10.482, 6.449], [5.293, 10.36, 8.18], [8.407, 6.592, 6.111], [3.147, 2.494, 6.018], [8.901, 6.475, 13.903], [6.535, 8.24, 11.142], [2.041, 4.934, 5.988], [6.105, 4.55, 7.902], [6.341, 0.931, 7.528], [5.237, 0.115, 9.752], [0.314, 2.493, 8.262], [7.405, 8.448, 8.107], [1.898, 9.939, 10.022], [0.814, 1.424, 7.172], [8.409, 8.034, 5.28], [5.873, 8.886, 7.719], [4.797, 5.206, 10.102], [0.693, 5.272, 6.856], [5.884, 2.396, 13.248], [7.377, 2.9, 13.122], [3.574, 0.929, 6.064], [9.287, 2.164, 8.655], [5.353, 2.734, 9.604], [3.861, 0.274, 7.539], [5.344, 1.608, 11.909], [2.281, 0.068, 5.551], [0.585, 9.377, 9.247], [4.613, 5.151, 13.735], [1.012, 4.115, 13.77], [7.266, 7.197, 12.141], [1.005, 6.438, 9.692], [9.059, 1.225, 9.966], [10.059, 5.738, 14.761], [2.197, 10.281, 11.562], [7.872, 6.982, 7.603], [10.147, 10.115, 5.501], [5.003, 0.852, 5.265], [5.739, 1.151, 14.325], [0.277, 7.91, 9.774], [0.218, 3.897, 7.521], [5.891, 1.44, 10.404], [1.973, 1.376, 11.773], [9.927, 5.966, 6.085], [1.153, 6.205, 8.084], [5.022, 7.68, 10.771], [7.592, 0.254, 5.275], [3.634, 9.876, 12.093], [3.555, 4.084, 8.029], [7.507, 1.282, 10.348], [4.007, 5.874, 12.431], [9.933, 4.058, 14.39], [0.92, 2.433, 11.19], [6.264, 4.364, 6.27], [4.03, 6.401, 10.892], [9.81, 10.323, 9.686], [0.084, 5.361, 10.365], [4.898, 4.13, 8.942], [9.846, 1.909, 11.266], [6.743, 2.852, 5.82], [3.355, 4.049, 6.403], [0.99, 3.673, 12.216], [0.94, 9.397, 7.653], [4.732, 4.597, 5.715], [8.635, 9.6, 5.802], [7.392, 8.426, 9.742], [4.268, 9.955, 23.061], [3.396, 0.949, 16.658], [4.152, 9.968, 18.951], [5.806, 4.971, 20.969], [9.721, 5.259, 19.408], [7.037, 1.209, 24.821], [1.739, 9.954, 22.855], [0.497, 2.956, 24.443], [7.036, 8.211, 24.832], [9.323, 9.288, 16.771], [7.036, 4.704, 24.827], [4.593, 4.71, 24.869], [3.639, 5.973, 16.912], [4.593, 8.204, 24.872], [4.272, 2.958, 23.056], [8.418, 8.077, 21.25], [3.57, 1.255, 21.257], [8.69, 5.016, 21.084], [3.354, 4.489, 21.214], [0.854, 4.428, 19.964], [5.742, 2.956, 24.45], [9.515, 9.955, 23.064], [4.184, 6.365, 20.689], [4.683, 7.866, 17.112], [5.186, 2.954, 21.085], [4.595, 1.208, 24.872], [6.988, 6.464, 22.872], [5.74, 9.955, 24.453], [3.56, 8.251, 21.225], [5.711, 7.317, 19.767], [5.062, 9.96, 13.418], [0.491, 6.456, 24.446], [2.61, 3.905, 19.322], [4.717, 10.244, 20.778], [6.185, 5.6, 14.011], [3.154, 8.206, 23.341], [5.736, 6.457, 24.453], [1.222, 0.629, 14.887], [1.149, 9.551, 12.595], [8.401, 8.208, 23.354], [10.324, 1.978, 16.547], [6.986, 9.957, 22.868], [7.322, 6.509, 20.766], [4.271, 6.458, 23.053], [9.849, 4.71, 24.874], [0.045, 7.073, 18.947], [1.79, 8.209, 24.819], [9.348, 0.588, 18.912], [9.517, 6.459, 23.06], [3.276, 9.422, 17.279], [6.455, 7.101, 17.721], [2.78, 3.926, 17.202], [3.157, 4.707, 23.338], [6.091, 1.201, 20.694], [1.313, 2.177, 18.568], [1.743, 2.958, 22.855], [7.093, 9.162, 18.24], [1.79, 4.703, 24.812], [1.941, 2.186, 16.35], [3.158, 1.206, 23.338], [8.404, 4.708, 23.353], [9.85, 1.207, 24.872], [9.519, 2.96, 23.06], [0.495, 9.954, 24.445], [7.607, 0.922, 16.702], [8.407, 1.207, 23.35], [1.79, 1.204, 24.809], [9.222, 3.418, 18.512], [0.393, 7.88, 17.155], [1.74, 6.462, 22.859], [9.848, 8.204, 24.876], [6.992, 2.962, 22.866], [7.936, 6.219, 18.82], [8.257, 10.213, 17.678], [3.241, 5.837, 19.004], [10.132, 2.034, 18.229], [1.408, 9.506, 17.97], [4.445, 2.992, 19.272], [7.119, 7.039, 14.195], [2.281, 7.44, 16.809], [3.337, 9.418, 14.808], [10.151, 6.108, 16.304], [8.552, 4.968, 11.632], [1.976, 3.209, 14.64], [0.654, 8.525, 15.049], [1.657, 9.599, 14.308], [0.428, 9.099, 20.597], [5.539, 2.634, 17.055], [4.778, 3.539, 13.583], [5.541, 5.381, 17.306], [8.981, 1.307, 14.351], [6.408, 9.628, 11.97], [6.008, 8.363, 14.189], [7.399, 7.119, 15.87]]}, "run_times": ["melt and quench of 2 cells with the learned potential PET-MAD, 64 runs (166 atoms): 2,913 to 5,235 s each on 4 vCPUs (AMD EPYC, Intel Xeon).", "r²SCAN relaxation, 128 runs (166 atoms): 122 to 1,188 s each on 16 vCPUs (AMD EPYC, Intel Xeon).", "HSE06 single point, 4 runs (166 atoms): 581 to 1,053 s each on 16 vCPUs (AMD EPYC)."]}